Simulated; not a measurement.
{"formula": "Sc3Cu8Ag", "space_group": "P3m1", "property": "orbital make-up of the electronic states", "method": {"name": "r²SCAN, with Löwdin's projections of the states", "program": "our DFT code", "known_error": "In our tests on 61 crystals, our DFT code and VASP agreed within 0.05 eV on a centre and 1 point on a share nine times in ten, but another choice of orbitals often changes a share by 10 to 60% of itself, and typically moves a centre by 0.1 eV, or by 0.3 for an early metal's d and 0.7 for a metal's p."}, "notes": ["Our DFT code projects the states on free atoms' orbitals, made orthogonal by Löwdin's method, and our own script averages over energy, so counts and shares are approximate.", "A shell's centre is the mean energy of the middle 80% of its filled states, over all its element's atoms, and its marks are the means around their 10% and 90% points. Its count includes its share of the bonds, so a formally empty shell has one too.", "Energies are from the Fermi level, and states are counted down to −12 eV, or −17 for Sc 3d. A shell may have gaps between its marks, so its centre is a mean and needn't be a level. Weight in a distant band can pull a mark far out, and the centre too.", "Densities of states are of both spins, and are converged to about 5%, except beside narrow peaks and in dips. Those at the Fermi level are averaged over about 0.1 eV, so beside a steep edge they take in its tail.", "The d shell of Sc is wide enough to take in part of the neighbours' states, so its weight in the filled states and at the Fermi level can be too high."], "caution": "Some of these results are doubtful; see the notes after them.", "values": {"filled_shells": {"Sc 3d": {"electrons_per_atom": 1.9, "centre_eV": -2.15, "lower_mark_eV": -5.1, "upper_mark_eV": -0.2}, "Cu 3d": {"electrons_per_atom": 9.7, "centre_eV": -3.27, "lower_mark_eV": -4.4, "upper_mark_eV": -2.2}, "Ag 4d": {"electrons_per_atom": 9.8, "centre_eV": -5.23, "lower_mark_eV": -5.9, "upper_mark_eV": -3.5}}, "states_at_the_fermi_level_per_eV_per_atom": 0.68, "mean_states_per_eV_per_atom_in_ranges_from_the_fermi_level": {"−1.5 to 0 eV": 0.45, "−0.3 to 0 eV": 0.58, "0 to 0.3 eV": 0.56, "0 to 1.5 eV": 0.63}, "shares_at_the_fermi_level_percent": {"Sc 3d": 44, "Cu 3d": 15, "the rest": 40}, "states_at_the_fermi_level_per_eV_per_atom_of_its_element": {"Sc 3d": 1.2, "Cu 3d": 0.16, "Ag 4d": 0.039}}, "structure": {"cell": {"a": 4.948, "c": 8.105}, "sites": [["Sc", "1a", 0, 0, 0], ["Sc", "1a", 0, 0, 0.3894], ["Sc", "1b", "1/3", "2/3", 0.543], ["Cu", "1c", "2/3", "1/3", 0.4528], ["Cu", "1c", "2/3", "1/3", 0.956], ["Cu", "3d", 0.4975, 0.5025, 0.2074], ["Cu", "3d", 0.8339, 0.1661, 0.7057], ["Ag", "1b", "1/3", "2/3", 0.9021]], "relaxed_in": "r²SCAN", "starting_structure": "a calculated one from the Alexandria database"}, "ground_state": {"method": "r²SCAN", "program": "our DFT code", "energy_above_hull_meV_per_atom": 9, "magnetic_order": "none"}, "notes_on_the_results": {"notes": ["Within 1.5 eV of the Fermi level the density of states, per eV and atom and averaged over about 0.1 eV, is highest (0.92) at +0.85 eV. It stays above half of that from −0.62 to +1.23 eV. Within 1.5 eV of the Fermi level it is lowest (0.35) at −1.15 eV.", "The rest of the states lies in shells that aren't named, such as most elements' outer s, or in no orbital, as between the atoms. At the Fermi level it is so large that the named shells are a poor description. Most metals' empty p shells aren't projected on, so their neighbours' counts and shares take in part of that weight."]}, "run_times": {"this_property": ["Our DFT code, r²SCAN single point with density of states (12 atoms, 320 k-points, 1,800-point k-mesh for the density of states): 45 s on 16 vCPUs (AMD EPYC)."]}}